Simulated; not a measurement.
{"fragment": "CN", "formula": "CN", "face": "Ti₅Si₃(0001)", "about": "Part of a network of reactions for the thermal atomic layer deposition of Ti5Si3 on itself. The slab was cut from the crystal at rev-vdW-DF2's lattice (a = 7.444, c = 5.105 Å), and is 7.7 Å thick, with its lowest 53% of atoms held and Si and Ti outermost. In rev-vdW-DF2 it had the lowest surface energy of 13 endings of 3 low-index faces that aren't polar, each in its smallest cell, at chemical potentials midway between those of the film's equilibria with its two neighbouring solids. It's a magnet in rev-vdW-DF2, with up to 0.3 μB on an atom, and the learned potentials that proposed its structures take no spin. In rev-vdW-DF2's tests of this slab with Cl, CO and an adatom, a finer k-mesh than the energies' moved an energy of adsorption by up to 0.005 eV (0.2%), and more held layers by 0.08 eV (3.8%), where the percentages are of those energies' mean size. The moments lie in the slab's held underside, and the calculated crystal has none. They vary by a few μB a cell with the method and the k-mesh, at little cost in energy. r²SCAN+rVV10 would make the clean slab a stronger magnet, and 10 meV an atom lower than without spin, but that state isn't used.", "method": "Plane-wave PAW DFT. rev-vdW-DF2 made the structures and vibrations, from starts that learned potentials proposed, and r²SCAN+rVV10, optB88-vdW and RPBE are single points on those structures. optB88-vdW is close kin to rev-vdW-DF2, so their agreement shows little, and RPBE has no dispersion, so it binds large fragments too weakly. A star marks what is adsorbed. Each fragment is alone in its cell on a clean face, where a film that grows is crowded and rough. Energies are electronic, with no zero-point energy unless they say so. The slab is Ti54Si36, with its lowest 48 atoms held, in a cell of 1.44 nm² by 22.5 Å, with a dipole correction. Its k-mesh is 2×2 shifted for structures and 3×3 shifted for energies, which are extrapolated from a Gaussian smearing of 0.2 eV. Each energy had a search for lower electronic states. rev-vdW-DF2's also tested for a magnet, and the other methods have spin only where it found one. Free molecules and solids were relaxed in rev-vdW-DF2 too, in cells and meshes of their own, and each method has one cutoff for them and the slab. Atoms count as bonded within 1.22 times the sum of their covalent radii plus 0.1 Å, and hollows of different stacking aren't told apart. Wavenumbers are with the slab held still, so by the reduced mass the stretch of a bond to one of its atoms is too low, by up to about half where that atom is much the lighter.", "search": "The learned potential PET-MAD relaxed 40 starts, which were made by docking it at random sites. It then tried 16 changes to the lowest. Another learned potential relaxed 48 more starts. DFT relaxed 3 of the proposed structures.", "known_errors": ["Against 9 binding energies of H, O and small molecules on Ru, Rh and Ir, derived from measurements, the mean absolute error was 0.33 eV (29% of the mean size) in rev-vdW-DF2, 0.49 (43%) in r²SCAN+rVV10, 0.33 (29%) in optB88-vdW and 0.29 (25%) in RPBE. In rev-vdW-DF2, all of them were too strong. RPBE's error is mostly that of NH₃ and two alkanes, which it binds too weakly or not at all. In rev-vdW-DF2, 7 differences between them of over 0.2 eV (0.61 on average) were 25% off, and 100% had the right sign. So rev-vdW-DF2 missed our pass mark (0.2 eV and 25%, with differences under 50% off and 85% right in sign). Trends between faces are barely tested. No measured case had a halogen, a precursor or a large ligand, or was on Mo or a compound.", "A random 75 early fragments were searched again, about three times as hard and from another seed. In rev-vdW-DF2 that found a state over 0.1 eV lower (3% of a mean formation energy) in 6 of them, by at most 0.8 eV. The larger ones among them had had about 50 to 65 starts on PET-MAD, where later ones have 112."], "formation_energy_eV": {"reaction": "CH4(g) + NH3(g) → CN* + 3.5 H2(g)", "rev-vdW-DF2": 0.24, "r²SCAN+rVV10": 0.47, "optB88-vdW": 0.23, "RPBE": 1.11, "range": "0.88 eV, 172% of their mean size (0.24 eV without RPBE)", "signs": "agree"}, "in_rev-vdW-DF2": {"bonded": "C to 1 Si and 2 Ti; N to 3 Ti", "bonds_to_the_slab_Å": {"C1–Si(s)": [1.89], "C1–Ti(s)": [2.1, 2.1], "N2–Ti(s)": [1.94, 2.18, 2.18]}, "own_bonds_Å": {"C1–N2": 1.31}, "bader_charge_e": -1.97, "bader_charges_e": {"C1": -0.57, "N2": -1.4}, "work_function_eV": {"clean": 4.54, "with_it": 4.61}, "d_band_centre_of_the_bonded_atoms_when_clean_eV": 0.95, "moment_of_the_cell_μB": {"clean": 2.07, "with_it": 1.6}, "largest_move_of_a_slab_atom_Å": 0.24, "wavenumbers_cm-1": "360 379 404 453 464 1295", "poses_and_their_eV_above_it_on_the_structures_mesh": [["C to 1 Si and 2 Ti; N to 3 Ti", 0.0], ["C to 3 Ti; N to 1 Si and 2 Ti", 0.15], ["C to 3 Ti; N to 2 Ti", 0.18]], "structure_Å": "C1 0.00 0.00 1.07; N2 0.00 -1.31 0.92; Ti(s) -1.64 -0.40 -0.19; Ti(s) 1.64 -0.39 -0.18; Si(s) 0.00 1.60 0.07; Ti(s) 0.00 -2.97 -0.08"}, "doubts": ["Some of these results are doubtful; see the notes after them."], "notes_on_the_results": {"doubts": ["It has no spin in r²SCAN+rVV10, which would make the slab a stronger magnet. Its energy includes rev-vdW-DF2's change with spin less the clean slab's, of 0.00 eV.", "It had the program's warning on its electronic state: unconfirmed state."]}, "run_times": ["a search for a fragment's poses with the learned potential PET-MAD (92 atoms): 219 s on 16 vCPUs (AMD EPYC).", "relaxations with a learned potential, and not DFT (92 atoms): 8 s on one shared H100.", "rev-vdW-DF2 relaxation of a slab, 4 runs (90 to 92 atoms): 360 to 1,187 s each on 16 vCPUs (AMD EPYC, Intel Xeon).", "rev-vdW-DF2 single point on a slab, with a search for lower electronic states, 5 runs (90 to 92 atoms): 82 to 3,538 s each on 16 vCPUs (AMD EPYC, Intel Xeon).", "r²SCAN+rVV10 single point on a slab, with a search for lower electronic states, 2 runs (90 to 92 atoms): 187 to 450 s each on 16 vCPUs (AMD EPYC, Intel Xeon).", "optB88-vdW single point on a slab, with a search for lower electronic states, 2 runs (90 to 92 atoms): 1,603 to 3,043 s each on 16 vCPUs (Intel Xeon).", "RPBE single point on a slab, with a search for lower electronic states, 2 runs (90 to 92 atoms): 799 to 1,302 s each on 16 vCPUs (AMD EPYC).", "rev-vdW-DF2 force constants of an adsorbate by finite differences in the DFT code (92 atoms): 1,368 s on 16 vCPUs (Intel Xeon)."]}